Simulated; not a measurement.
{"formula": "Y2Ni3PdAs4", "space_group": "P-4m2", "property": "electric field gradients and quadrupole couplings", "method": {"name": "r²SCAN", "program": "our DFT code", "known_error": "In our tests on 74 crystals, 83 quadrupole couplings of various elements lay typically 10% from the measured ones, and within 25% four times in five, though small ones can be far off."}, "notes": ["The gradients are for atoms at rest. Vzz is the tensor's principal value of largest size. A coupling is the size of eQVzz/h, for the isotope's tabulated quadrupole moment Q (Stone, IAEA, INDC(NDS)-0833, 2021). A site's number counts its element's sites in the structure's order."], "caution": "Some of these results are doubtful; see the notes after them.", "structure": {"cell": {"a": 4.202, "c": 9.382}, "sites": [["Y", "2g", 0, 0.5, 0.2544], ["Ni", "1a", 0, 0, 0], ["Ni", "2g", 0, 0.5, 0.6141], ["Pd", "1b", 0.5, 0.5, 0], ["As", "1c", 0.5, 0.5, 0.5], ["As", "1d", 0, 0, 0.5], ["As", "2g", 0, 0.5, 0.8596]], "relaxed_in": "r²SCAN", "starting_structure": "a calculated one from the Alexandria database"}, "values": {"sites": {"Y": {"Vzz_1e21_V_per_m2": -0.74, "asymmetry": 0.17}, "Ni1": {"Vzz_1e21_V_per_m2": 0.93, "asymmetry": 0.0, "isotope": "61Ni", "quadrupole_coupling_size_MHz": 3.66, "highest_NQR_line_MHz": 1.83}, "Ni2": {"Vzz_1e21_V_per_m2": 0.28, "asymmetry": 0.16, "isotope": "61Ni", "quadrupole_coupling_size_MHz": 1.1, "highest_NQR_line_MHz": 0.555}, "Pd": {"Vzz_1e21_V_per_m2": null}, "As1": {"Vzz_1e21_V_per_m2": -9.55, "asymmetry": 0.0, "Vzz_axis": "along c", "isotope": "75As", "quadrupole_coupling_size_MHz": 71.8, "highest_NQR_line_MHz": 35.9}, "As2": {"Vzz_1e21_V_per_m2": -9.84, "asymmetry": 0.0, "Vzz_axis": "along c", "isotope": "75As", "quadrupole_coupling_size_MHz": 74.0, "highest_NQR_line_MHz": 37.0}, "As3": {"Vzz_1e21_V_per_m2": -1.27, "asymmetry": 0.74, "Vzz_axis": "along c (towards a neighbouring Ni)", "isotope": "75As", "quadrupole_coupling_size_MHz": 9.58, "highest_NQR_line_MHz": 5.21}}}, "ground_state": {"method": "r²SCAN", "program": "our DFT code", "energy_above_hull_meV_per_atom": 58, "magnetic_order": "none"}, "notes_on_the_results": {"notes": ["In 10²¹ V/m², Vzz comes out as +1.13 (asymmetry 0.00) at Pd. That isn't given as a value, since it's what is left of large parts that cancel, on which our codes have disagreed.", "By Löwdin's projections, As1's p orbital along the axis of Vzz holds 1.36 electrons, and the two across it 1.17 each on average; As2's p orbital along the axis of Vzz holds 1.36 electrons, and the two across it 1.17 each on average; As3's p orbital along the axis of Vzz holds 1.29 electrons, and the two across it 1.31 each on average. These counts move charge from anions to cations, so they compare only between sites with like neighbours, and to about 0.03 electron. In our tests an imbalance of under 0.2 electron followed the gradient poorly.", "The gradient at Ni1 and Ni2 is less sure than the known error says. In our repeats of gradients over 0.3 × 10²¹ V/m² that passed our other checks, our DFT code's and VASP's sizes differed by over a quarter at 17 of 48 sites of Ni and 12 of 44 of Ir, against 4% of all others.", "At Y, Ni1 and Ni2, a coarser mesh of k-points may change the gradient by up to a quarter, or by 0.04 × 10²¹ V/m² where it is small."]}, "run_times": {"this_property": ["Our DFT code, r²SCAN single point with electric field gradients (10 atoms, 2,352 k-points): 35 s on 16 vCPUs (AMD EPYC).", "Our DFT code, r²SCAN single point with electric field gradients (10 atoms, 1,152 k-points): 65 s on 4 vCPUs (AMD EPYC).", "Our DFT code, r²SCAN single point (10 atoms, 576 k-points): 45 s on 4 vCPUs (AMD EPYC).", "Together these used 17 vCPU-minutes."]}}